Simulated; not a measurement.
{"formula": "GdTa3O9", "space_group": "P2_1/m", "property": "band gap", "method": {"name": "HSE06, without phonons or spin–orbit coupling, but for the values that name the coupling", "program": "dft"}, "notes": ["That is with the moments along c, and is only an estimate, since a magnet's band edges may be other states in the two methods.", "Coordinates of k are in the reciprocal axes of the conventional cell.", "The remaining notes are on the crystal's structure and ground state.", "r²SCAN can choose the wrong magnetic order, or give one to a crystal that really has none."], "caution": "The crystal's structure or ground state is in some doubt; see the notes after the results.", "structure": {"cell": {"a": 5.313, "b": 7.485, "c": 8.223, "beta": 92.44}, "sites": [["Gd", "2e", 0.0338, 0.25, 0.4349], ["Ta", "2a", 0, 0, 0], ["Ta", "4f", 0.4729, 0.0074, 0.6984], ["O", "2e", 0.0947, 0.25, 0.9807], ["O", "2e", 0.3422, 0.25, 0.657], ["O", "2e", 0.4295, 0.25, 0.3122], ["O", "4f", 0.1506, 0.5613, 0.7855], ["O", "4f", 0.2616, 0.5409, 0.467], ["O", "4f", 0.3226, 0.5536, 0.1204]], "relaxed_in": "r²SCAN", "starting_structure": "a calculated one from the Materials Project"}, "values": {"band_gap_eV": 4.88, "gap_type": "indirect", "valence_top_at": "Γ", "conduction_bottom_at": "zone-boundary point k = (0, 0, 0.5)", "least_direct_gap_eV": 5.06, "least_direct_gap_at": "Γ", "band_gap_with_spin_orbit_eV": 4.84}, "ground_state": {"method": "r²SCAN", "program": "dft", "energy_above_hull_meV_per_atom": 0, "band_gap_eV": 3.85, "band_gap_with_spin_orbit_eV": 3.81, "magnetic_order": "antiferromagnetic", "kind_of_order_is_decided_in_this_method": false}, "notes_on_the_results": {"notes": ["The gap with spin–orbit coupling is HSE06's, less the 0.04 eV that the coupling takes from the gap in r²SCAN on this structure.", "The remaining notes are on the crystal's structure and ground state.", "Learned potentials relaxed some other structures of this formula and put them higher, and DFT didn't calculate them, so one may still be lower.", "The magnetic order is undecided, since the lowest states are too close to rank with confidence."], "on_the_method": {"known_error": "In our tests on 35 oxides of early transition metals to which it gave over 4 eV, HSE06's gap was always wider than the measured one, mostly an edge of absorption, by 1.0 eV on average."}}, "run_times": {"this_property": ["HSE06 single point with band energies (26 atoms, 16 k-points, bands at 3 k-points, spin-polarised): 84 s on 16 vCPUs (AMD EPYC)."]}}